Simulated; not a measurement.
{"material": "amorphous Ta₆₂Cu₂₃Ir₈Pt₇", "nominal_atomic_percent": {"Cu": 23.0, "Ir": 8.0, "Pt": 7.0, "Ta": 62.0}, "how_its_cells_were_made": "The learned potential PET-MAD-S 1.6 cooled 6 melts of about 100 atoms (starting temperature 2500 to 3000 K) at 20 to 24 K/ps, with its pressure corrected to DFT's, to 45% of their starting temperature, and then to 300 K in a few ps. VASP, in r²SCAN at one k-point, without spin, then relaxed each glass's atoms and volume at 0 K. So fast a quench leaves more disorder than a real glass has, and the composition may really crystallise or unmix.", "cell": "Number 5 of 6. One cell's values scatter about the glass's.", "atoms_in_the_cell": {"Cu": 23, "Ir": 8, "Pt": 7, "Ta": 61}, "structure": {"method": "A learned potential's quench, relaxed in r²SCAN by VASP.", "cubic_cell_side_angstrom": 11.768, "positions_angstrom": {"Cu": [[8.96, 5.01, 1.81], [11.02, 4.75, 0.49], [6.08, 8.45, 5.54], [0.34, 3.33, 9.94], [3.12, 6.05, 4.5], [5.2, 5.17, 8.19], [7.43, 10.89, 4.97], [0.67, 2.83, 0.53], [9.0, 4.2, 6.99], [0.83, 0.49, 8.92], [9.65, 4.41, 9.85], [9.01, 2.32, 10.81], [2.42, 8.06, 5.93], [8.77, 11.57, 11.39], [10.95, 5.38, 3.09], [6.79, 1.46, 11.21], [11.74, 5.83, 10.06], [5.19, 10.75, 4.56], [5.85, 0.26, 6.73], [7.0, 8.87, 3.32], [6.65, 4.32, 2.8], [4.71, 6.59, 6.16], [6.56, 10.73, 11.13]], "Ir": [[3.49, 4.09, 6.19], [10.34, 8.91, 7.45], [2.89, 9.74, 0.88], [9.44, 10.21, 3.41], [10.16, 0.57, 1.61], [3.11, 0.05, 7.85], [11.34, 8.37, 10.0], [5.6, 2.3, 1.55]], "Pt": [[4.6, 4.93, 1.23], [7.99, 6.37, 3.92], [7.49, 6.3, 6.67], [6.26, 8.21, 11.02], [3.43, 7.42, 8.26], [7.35, 5.87, 9.69], [8.18, 9.27, 1.01]], "Ta": [[4.75, 3.23, 10.59], [11.17, 2.81, 2.83], [11.52, 0.07, 3.87], [10.83, 2.44, 5.64], [3.77, 8.71, 3.82], [2.12, 4.89, 11.44], [6.33, 1.78, 4.05], [11.29, 0.95, 11.1], [5.27, 9.48, 1.47], [7.81, 1.9, 6.47], [0.27, 7.18, 0.86], [3.02, 2.6, 1.27], [4.59, 6.23, 10.62], [8.68, 8.53, 5.44], [7.27, 3.33, 8.9], [11.43, 4.56, 7.75], [8.51, 9.09, 9.99], [11.53, 9.22, 5.2], [3.91, 0.35, 2.88], [2.24, 10.63, 4.82], [10.68, 9.88, 0.35], [4.62, 2.54, 7.91], [4.33, 9.74, 6.95], [9.63, 11.44, 6.36], [9.41, 6.85, 11.48], [1.38, 0.33, 1.48], [8.92, 1.05, 3.99], [6.11, 7.82, 8.29], [8.37, 2.4, 1.69], [5.18, 0.29, 9.31], [5.36, 6.58, 3.44], [0.82, 9.47, 2.47], [10.29, 1.92, 8.31], [3.83, 1.34, 5.57], [1.71, 4.83, 2.44], [9.51, 6.69, 8.44], [7.45, 10.08, 7.62], [2.02, 7.58, 10.43], [8.75, 3.83, 4.33], [2.54, 1.78, 10.24], [8.02, 0.54, 8.99], [1.4, 10.53, 10.73], [6.17, 4.21, 5.67], [0.96, 4.63, 5.24], [7.09, 4.22, 11.76], [0.96, 7.17, 3.83], [10.43, 6.32, 5.54], [0.54, 0.16, 6.5], [2.55, 4.82, 8.73], [10.56, 10.82, 9.16], [9.92, 7.79, 2.66], [7.05, 6.79, 1.34], [0.64, 7.01, 7.58], [7.06, 11.58, 2.0], [3.05, 7.18, 1.5], [1.55, 2.55, 7.39], [1.55, 9.57, 7.97], [4.16, 3.57, 3.67], [1.69, 2.09, 4.09], [4.37, 0.28, 0.19], [4.11, 9.55, 10.07]]}}, "density": {"method": "The volume that VASP's r²SCAN gave after the learned potential's quench.", "known_error": "Against 31 measured amorphous metals it was 3% high on average, and its root-mean-square error in a change was 9%.", "g_per_cm3": 15.7}, "resistivity": {"method": "Calculated by the Kubo–Greenwood formula, in r²SCAN without spin, by our plane-wave PAW DFT code, at 500 eV on a shifted 3×3×3 mesh. The formula's delta function is broadened to a half-width of 0.1 eV at 1/e of its height. The conductivity is averaged over the axes. The structure is VASP's relaxed one, with no thermal motion, so the temperature enters only by the Fermi function. Spin–orbit coupling, localisation beyond the cell, and a real sample's impurities, voids and surfaces are left out.", "known_error": "It narrowly missed our bar on 93 measured amorphous metals with under 40% of Mn, Fe and Co. It was about 10% low on average, and the root-mean-square error of the logarithm was 26% (32% among films), against 53% for one constant. By a split made afterwards, the 71 that are based on transition metals give 21% against 28%, with 83% of clearly different pairs in the right order, where our bar is 85%. All ten that measure over 300 µΩ cm came out at 0.4 to 0.7 of that. Only one of the 93 held nitrogen, and none was a boride or phosphide of an early transition metal.", "at_300_k_microohm_cm": 160.0, "at_other_broadenings_microohm_cm": {"0.05 eV": 165.0, "0.2 eV": 160.0, "0.4 eV": 154.0}, "notes_on_the_results": {"cautions": ["Among the checked alloys that were calculated at 100 to 200 µΩ cm, one constant did as well as this method (22%), so a small difference from another such alloy may not be real."]}}, "density_of_states": {"method": "Our sums over the same levels, in r²SCAN without spin, by our plane-wave PAW DFT code, each broadened by exp(−x²/s²) with s = 0.15 eV, and counting both spins.", "known_error": "It wasn't checked against measurements. A measured Sommerfeld coefficient is larger than the bare one, by the electrons' coupling to vibrations and spins.", "at_the_fermi_level_per_ev_and_atom": 0.73}, "run_times": ["r²SCAN ground state and Kubo–Greenwood sums in our DFT code (99 atoms): 469 s on 16 vCPUs (AMD EPYC)."]}